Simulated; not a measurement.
{"series": "elimination from an adsorbed fragment, as the top layers change (reaction: GeH₂* → Ge* + H₂(g); crystal: Si; face: (001)-2×1; cover of the other sites: none; site: neighbouring atoms of two dimers in one row, bridged)", "what_changes": "the top layers", "about": "These values are gathered from the members' own records, and the series may have further members that aren't given here. A pair of members is compared in the methods that have both. The methods disagree on it if two put it in opposite orders, each by more than any stated margin, and it's otherwise too close to tell if one is within that margin. Signs are counted likewise. A percentage is null where the mean size is within the margin. Agreement between methods doesn't show that they're right.", "quantities": [{"quantity": "the barrier from the lowest earlier minimum on the surface to the saddle, in eV", "methods_and_checks": ["Plane-wave PAW DFT on slabs in the DFT code, with no zero-point terms. A learned potential proposed the structures, r²SCAN+rVV10 converged them, and any other method is a single point on those. This sort of step hasn't been checked against measurements. Where 17 of our saddles' energies from the gas were set against experiments, mostly for small molecules on silicon and metals, r²SCAN+rVV10 was off by 0.38 eV on average (70% of their mean size), and too low in 16. On the same structures the error was 0.30 eV (55%) in rev-vdW-DF2, 0.28 eV (51%) in RPBE. RPBE has no dispersion term, so can put a state that dispersion binds, as it does a large adsorbed molecule, far too high. The methods' agreement is therefore also counted without it."], "members": [{"member": "the crystal's own, bridging neighbouring atoms of two dimers in one row (Si and Si)", "note": "Its own record lists a doubt.", "r²SCAN+rVV10": 1.74, "HSE06-D3(BJ)": 1.81, "rev-vdW-DF2": 1.58, "RPBE": 1.64}, {"member": "with its top layer of Ge, bridging neighbouring atoms of two dimers in one row (Ge and Ge)", "note": "Its own record lists a doubt.", "r²SCAN+rVV10": 1.41, "HSE06-D3(BJ)": 1.41, "rev-vdW-DF2": 1.21, "RPBE": 1.25}], "agreement": {"margin": 0.03, "all methods but RPBE": {"on_each_member's_sign": {"agree": 2, "disagree": 0}, "on_each_pair's_order": {"agree": 1, "disagree": 0}}, "all methods": {"on_each_member's_sign": {"agree": 2, "disagree": 0}, "on_each_pair's_order": {"agree": 1, "disagree": 0}}, "HSE06-D3(BJ) against r²SCAN+rVV10": {"on_each_member's_sign": {"agree": 2, "disagree": 0}, "on_each_pair's_order": {"agree": 1, "disagree": 0}, "mean_difference": 0.035, "mean_absolute_difference_as_percent_of_the_mean_size": 2.2, "mean_absolute_difference_in_changes_between_members_as_percent_of_their_mean_size": 21.2}, "rev-vdW-DF2 against r²SCAN+rVV10": {"on_each_member's_sign": {"agree": 2, "disagree": 0}, "on_each_pair's_order": {"agree": 1, "disagree": 0}, "mean_difference": -0.18, "mean_absolute_difference_as_percent_of_the_mean_size": 11.4, "mean_absolute_difference_in_changes_between_members_as_percent_of_their_mean_size": 12.1}, "RPBE against r²SCAN+rVV10": {"on_each_member's_sign": {"agree": 2, "disagree": 0}, "on_each_pair's_order": {"agree": 1, "disagree": 0}, "mean_difference": -0.13, "mean_absolute_difference_as_percent_of_the_mean_size": 8.3, "mean_absolute_difference_in_changes_between_members_as_percent_of_their_mean_size": 18.2}}}, {"quantity": "the largest rise on the whole way from the reactants to the products, any desorption included, in eV", "methods_and_checks": ["Plane-wave PAW DFT on slabs in the DFT code, with no zero-point terms. A learned potential proposed the structures, r²SCAN+rVV10 converged them, and any other method is a single point on those. This sort of step hasn't been checked against measurements. Where 17 of our saddles' energies from the gas were set against experiments, mostly for small molecules on silicon and metals, r²SCAN+rVV10 was off by 0.38 eV on average (70% of their mean size), and too low in 16. On the same structures the error was 0.30 eV (55%) in rev-vdW-DF2, 0.28 eV (51%) in RPBE. RPBE has no dispersion term, so can put a state that dispersion binds, as it does a large adsorbed molecule, far too high. The methods' agreement is therefore also counted without it."], "members": [{"member": "the crystal's own, bridging neighbouring atoms of two dimers in one row (Si and Si)", "note": "Its own record lists a doubt.", "r²SCAN+rVV10": 1.74, "HSE06-D3(BJ)": 1.81, "rev-vdW-DF2": 1.58, "RPBE": 1.64}, {"member": "with its top layer of Ge, bridging neighbouring atoms of two dimers in one row (Ge and Ge)", "note": "Its own record lists a doubt.", "r²SCAN+rVV10": 1.41, "HSE06-D3(BJ)": 1.41, "rev-vdW-DF2": 1.21, "RPBE": 1.25}], "agreement": {"margin": 0.03, "all methods but RPBE": {"on_each_member's_sign": {"agree": 2, "disagree": 0}, "on_each_pair's_order": {"agree": 1, "disagree": 0}}, "all methods": {"on_each_member's_sign": {"agree": 2, "disagree": 0}, "on_each_pair's_order": {"agree": 1, "disagree": 0}}, "HSE06-D3(BJ) against r²SCAN+rVV10": {"on_each_member's_sign": {"agree": 2, "disagree": 0}, "on_each_pair's_order": {"agree": 1, "disagree": 0}, "mean_difference": 0.035, "mean_absolute_difference_as_percent_of_the_mean_size": 2.2, "mean_absolute_difference_in_changes_between_members_as_percent_of_their_mean_size": 21.2}, "rev-vdW-DF2 against r²SCAN+rVV10": {"on_each_member's_sign": {"agree": 2, "disagree": 0}, "on_each_pair's_order": {"agree": 1, "disagree": 0}, "mean_difference": -0.18, "mean_absolute_difference_as_percent_of_the_mean_size": 11.4, "mean_absolute_difference_in_changes_between_members_as_percent_of_their_mean_size": 12.1}, "RPBE against r²SCAN+rVV10": {"on_each_member's_sign": {"agree": 2, "disagree": 0}, "on_each_pair's_order": {"agree": 1, "disagree": 0}, "mean_difference": -0.13, "mean_absolute_difference_as_percent_of_the_mean_size": 8.3, "mean_absolute_difference_in_changes_between_members_as_percent_of_their_mean_size": 18.2}}}, {"quantity": "the reaction energy, in eV", "methods_and_checks": ["Plane-wave PAW DFT on slabs in the DFT code, with no zero-point terms. A learned potential proposed the structures, r²SCAN+rVV10 converged them, and any other method is a single point on those. This sort of step hasn't been checked against measurements. Where 17 of our saddles' energies from the gas were set against experiments, mostly for small molecules on silicon and metals, r²SCAN+rVV10 was off by 0.38 eV on average (70% of their mean size), and too low in 16. On the same structures the error was 0.30 eV (55%) in rev-vdW-DF2, 0.28 eV (51%) in RPBE. RPBE has no dispersion term, so can put a state that dispersion binds, as it does a large adsorbed molecule, far too high. The methods' agreement is therefore also counted without it."], "members": [{"member": "the crystal's own, bridging neighbouring atoms of two dimers in one row (Si and Si)", "note": "Its own record lists a doubt.", "r²SCAN+rVV10": 0.63, "HSE06-D3(BJ)": 0.67, "rev-vdW-DF2": 0.4, "RPBE": 0.36}, {"member": "with its top layer of Ge, bridging neighbouring atoms of two dimers in one row (Ge and Ge)", "note": "Its own record lists a doubt.", "r²SCAN+rVV10": 0.45, "HSE06-D3(BJ)": 0.47, "rev-vdW-DF2": 0.18, "RPBE": 0.13}], "agreement": {"margin": 0.03, "all methods but RPBE": {"on_each_member's_sign": {"agree": 2, "disagree": 0}, "on_each_pair's_order": {"agree": 1, "disagree": 0}}, "all methods": {"on_each_member's_sign": {"agree": 2, "disagree": 0}, "on_each_pair's_order": {"agree": 1, "disagree": 0}}, "HSE06-D3(BJ) against r²SCAN+rVV10": {"on_each_member's_sign": {"agree": 2, "disagree": 0}, "on_each_pair's_order": {"agree": 1, "disagree": 0}, "mean_difference": 0.03, "mean_absolute_difference_as_percent_of_the_mean_size": 5.6, "mean_absolute_difference_in_changes_between_members_as_percent_of_their_mean_size": 11.1}, "rev-vdW-DF2 against r²SCAN+rVV10": {"on_each_member's_sign": {"agree": 2, "disagree": 0}, "on_each_pair's_order": {"agree": 1, "disagree": 0}, "mean_difference": -0.25, "mean_absolute_difference_as_percent_of_the_mean_size": 46.3, "mean_absolute_difference_in_changes_between_members_as_percent_of_their_mean_size": 22.2}, "RPBE against r²SCAN+rVV10": {"on_each_member's_sign": {"agree": 2, "disagree": 0}, "on_each_pair's_order": {"agree": 1, "disagree": 0}, "mean_difference": -0.295, "mean_absolute_difference_as_percent_of_the_mean_size": 54.6, "mean_absolute_difference_in_changes_between_members_as_percent_of_their_mean_size": 27.8}}}]}